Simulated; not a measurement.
{"formula": "Si", "space_group": "Fd-3m", "property": "the band gap in LAK, TASK, mTASK or HLE17, semilocal stand-ins for a hybrid", "method": {"name": "a meta-GGA made for gaps, starting from the crystal as relaxed in r²SCAN", "program": "VASP 6.6.1", "settings": {"functional": "mTASK"}, "run_in": "mTASK", "in_general": "Each meta-GGA is self-consistent on the ground state's structure and magnetic order, without spin–orbit coupling. In our tests against measured gaps, mean errors for s–p semiconductors and wide-gap insulators were: TASK +0.1 and −0.5 eV, mTASK +0.4 and +0.5, LAK −0.2 and −2.4, HLE17 −0.3 and −1.7, and r²SCAN −0.6 and −2.5. All were low for oxides with empty d shells, and TASK averaged −0.7 in oxides and fluorides. VASP gives the levels, and our own scripts find the band edges. Any check in GPAW calls Libxc through a wrapper of our own for LAK and HLE17, and makes some of its PAW files afresh."}, "structure": {"origin_choice": 2, "cell": {"a": 5.444}, "sites": [["Si", "8a", 0.125, 0.125, 0.125]], "relaxed_in": "r²SCAN", "starting_structure": "a measured one from the Crystallography Open Database"}, "values": {"band_gap_in_mTASK_in_eV": 1.37, "excess_of_the_least_direct_gap_over_the_band_gap_in_mTASK_in_eV": 1.85}, "notes_on_the_results": {"notes": ["Band gap in mTASK, by VASP, on the structure that r²SCAN gave: 1.37 eV, indirect, from Γ to a point near k = (0.82, 0, 0). The least direct gap is 3.22 eV, at Γ. Here k is in the reciprocal axes of the conventional cell.", "Band gap in r²SCAN itself, by our DFT code in the ground state: 0.77 eV, indirect, from Γ to a point near k = (0.86, 0, 0)."]}, "run_times": {"this_calculation": ["VASP, mTASK ground state and band-edge search (2 atoms, 432 k-points): 24 s on 16 vCPUs (AMD EPYC)."]}}